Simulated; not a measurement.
{"formula": "TaMnCoGa", "space_group": "F-43m", "property": "electronic permittivity and Born charges", "method": {"name": "HSE06 perturbation theory, with the ions held, on the structure from r²SCAN", "program": "dft", "known_error": "In our tests of HSE06 on 19 crystals without moments, the electronic permittivity was typically 2% from the measured one, and at worst 35% too low."}, "notes": ["The indices and the reflectance, at normal incidence, hold well below the gap and above the vibrations, and the polarisability is by Clausius and Mossotti's relation.", "The structure's stability wasn't tested in HSE06.", "The values leave out spin–orbit coupling.", "The remaining notes are on the crystal's structure and ground state.", "r²SCAN puts the magnetic metals Cr, Fe and Co too low in energy beside many of their compounds, so one that has been made can seem unstable, most of all where that element is among its competing phases.", "In an intermetallic compound, boride, carbide or silicide of a transition metal, the gap in r²SCAN can be too wide as well as too narrow."], "caution": "Some of these results are doubtful; see the notes after them.", "structure": {"cell": {"a": 5.894}, "sites": [["Ta", "4a", 0, 0, 0], ["Mn", "4c", 0.25, 0.25, 0.25], ["Co", "4d", 0.75, 0.75, 0.75], ["Ga", "4b", 0.5, 0.5, 0.5]], "relaxed_in": "r²SCAN", "starting_structure": "a calculated one from the Open Quantum Materials Database"}, "values": {"electronic_permittivity": 22.9, "refractive_index": 4.78, "principal_refractive_indices": [4.785, 4.785, 4.785], "birefringence": 0.0, "reflectance_below_the_gap": 0.428, "electronic_polarisability_Å3_per_formula_unit": 10.7, "electronic_permittivity_tensor": [[22.9, 0, 0], [0, 22.9, 0], [0, 0, 22.9]], "born_charges_e": [{"site": "Ta", "mean": 6.65}, {"site": "Mn", "mean": -4.77}, {"site": "Co", "mean": -4.72}, {"site": "Ga", "mean": 2.84}]}, "ground_state": {"method": "r²SCAN", "program": "dft", "energy_above_hull_meV_per_atom": 139, "magnetic_order": "none"}, "notes_on_the_results": {"notes": ["Where the gap without exact exchange is narrow or closed, as it is here, HSE06's electronic permittivity can be far off."]}, "run_times": {"this_property": ["HSE06 single point (4 atoms, 6×6×6 k-mesh): 9 s on 16 vCPUs (AMD EPYC).", "HSE06 DFPT permittivity and Born charges with their ground state (4 atoms, 6×6×6 k-mesh, further k-points of its own for the field's response): 18 s on 16 vCPUs (AMD EPYC).", "Together these used 7.2 vCPU-minutes."]}}